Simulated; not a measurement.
{"formula": "La2RuCu3Ga4", "space_group": "P-4m2", "property": "plasma frequency and Fermi velocity", "method": {"name": "r²SCAN", "program": "The DFT code and BoltzTraP2 26.3.1", "known_error": "In our tests on 28 metals, its plasma frequencies missed the measured ones by 13% in the median and were mostly too high, most of all in the magnets Fe and FeSn, at 1.7 and 2.6 times the measured."}, "notes": ["BoltzTraP2 interpolated the bands from 276 irreducible k-points. The sums over the Fermi surface are at 300 K, without spin–orbit coupling. The plasma frequency is Drude's, unscreened. All electrons are taken to have one mean free path λ, which isn't calculated. Correlations that make electrons heavier are left out."], "structure": {"cell": {"a": 4.22, "c": 10.294}, "sites": [["La", "2g", 0, 0.5, 0.2503], ["Ru", "1a", 0, 0, 0], ["Cu", "1b", 0.5, 0.5, 0], ["Cu", "2g", 0, 0.5, 0.6296], ["Ga", "1c", 0.5, 0.5, 0.5], ["Ga", "1d", 0, 0, 0.5], ["Ga", "2g", 0, 0.5, 0.8732]], "relaxed_in": "r²SCAN", "starting_structure": "a calculated one from the Alexandria database"}, "values": {"plasma_frequency_eV": 3.75, "rms_fermi_velocity_1e5_m_per_s": 4.47, "resistivity_times_mean_free_path_1e-16_ohm_m2": 16.8, "lowest_plasma_frequency_eV": 2.35, "highest_plasma_frequency_eV": 4.29, "resistivity_times_mean_free_path_along_best_axis_1e-16_ohm_m2": 13.3, "resistivity_times_mean_free_path_along_worst_axis_1e-16_ohm_m2": 35.8}, "ground_state": {"method": "r²SCAN", "program": "dft", "energy_above_hull_meV_per_atom": 27, "magnetic_order": "none"}, "notes_on_the_results": {"notes": ["The plasma frequency is 4.29 eV in the ab plane and 2.35 along c, with a root mean square of 3.75. On their own k-mesh, these sums have 0.50 states per eV and atom at the Fermi level.", "The resistivity times λ is 13.3 × 10⁻¹⁶ Ω m² in the ab plane and 35.8 along c, with a harmonic mean of 16.8."]}, "run_times": {"this_property": ["r²SCAN single point with band energies (10 atoms, 256 k-points, bands at 50 k-points): 21 s on 4 vCPUs (AMD EPYC).", "r²SCAN single point with band energies, 4 runs (10 atoms, 256 k-points): from 18 s (bands at 126 k-points) to 29 s (bands at 276 k-points) on 16 vCPUs (AMD EPYC), summing to 99 s.", "BoltzTraP2, band interpolation and Boltzmann transport, 3 runs (10 atoms, 7 bands): from 3 s (50 irreducible k-points) to 4 s (276 irreducible k-points) on 4 vCPUs (Intel Xeon), summing to 10 s.", "Together these used 28 vCPU-minutes."]}}